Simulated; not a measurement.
{"what": "The passage of one Ti atom through monolayer 1H-MoS₂ with one S vacancy in the upper face, at 4% biaxial tension.", "series": ["Metals through monolayer 1H-MoS₂ with one S vacancy in the upper face, at 4% biaxial tension (the metal changes)", "Ti through monolayer 1H-MoS₂ with one S vacancy in the upper face, under biaxial tension (the strain changes)"], "method": "Plane-wave PAW DFT in our DFT code, with a smooth cutoff about 450 eV, Gaussian smearing of 0.01 eV, a dipole correction and a search for lower electronic states at each minimum and top. Structures, and every value that names no other method, are from r²SCAN+rVV10 on Γ alone, at its own lattice constant. The values of HSE06+rVV10, rev-vdW-DF2, RPBE are single points at those structures, and not their own minima or saddles. HSE06's rVV10 has our DFT code's own fitted damping. RPBE has no dispersion. Each value under energies includes the change that r²SCAN+rVV10 gave on a Γ-centred 3×3 k-mesh. The periodic cell is neutral, with one guest, and the sheet free-standing, with no substrate, metal film or field. Energies are static, with no zero-point or thermal terms, and with collinear spin and no spin–orbit coupling.", "search": "The learned potential PET-MAD-S 1.6 proposed the structures: it dropped the atom on up to ten spots of each face (or of one, where they're alike) and put it at 16 random places in the sheet, all within 2.5 Å of the defect's middle, and relaxed 14 ways through, of which 3 had their minima relaxed in DFT. The minima and tops given here were then relaxed in r²SCAN+rVV10, with every atom free and the cell fixed, the tops by a climbing elastic band. The atom was also dropped into the widest channel in r²SCAN+rVV10 itself. The path is the lowest over all those hops, which may be joined through copies by symmetry. Hops that looked far lower than the highest weren't climbed. No path was tried on which the atom stays behind in place of one of the sheet's, so a lower route may exist. The landings and the path were chosen on the coarser k-mesh. In choosing the deepest minimum, one more within 0.15 eV of the lowest was also compared on the finer one.", "lab_check": "The barriers are unchecked, as we found no measured one for a metal's passage through a known opening. Against related measurements, mostly on supported sheets or bulk crystals, r²SCAN+rVV10 missed two of our marks. Taking a top under the free atom's energy plus 0.3 eV as passable, it gave 4 of 5 reported outcomes (3 of them inferred with DFT's help), but not the only one that was blocked, Au at bilayer silica. For K on graphene it gave a binding 46% (0.46 eV) stronger, and a height just over 7% lower, than those on graphite, against marks of 25% and 7%. It met our marks on 6 bond lengths in graphene's holes (1.2% off on average; 4 are EXAFS fits of N-doped carbon powders) and on adatoms' sites and magnetism (5 of 6 right, but not Co's site).", "known_errors": "The search can miss a lower path or minimum. A second one, with other random starts and twice the effort, moved 5 of 58 random cases' barriers by over 0.1 eV: one down by 0.4 eV (53%), and four up by 8 to 14%. Another learned potential led DFT to a barrier over 0.1 eV lower in 2 of 27 (by 4 to 5%), and to such a deeper minimum in 1 of 28 (by 7% of its binding). Cells about twice as large moved 10 barriers by 0.05 eV on average (1.5% of their mean, but 45% of the smallest), and their binding energies by up to 7%, though the cases that depend most on the k-mesh weren't among them. In 4 cases VASP, on the same structures, differed by up to 0.02 eV in the barrier (at most 8%) and up to 0.13 eV in the binding energy (29% of that one).", "definitions": "A minimum counts if the guest has pulled none of the sheet's atoms from its place and lies within 3.3 Å of the defect's axis, or else only where no other was found. A landing is the lowest such one that an atom dropped from that side relaxed into, which can lie within the sheet, or at which the proposed paths stopped at over 2.1 Å from the middle on that side, if the way from there has the same top. A barrier is the path's top over that landing, so it leaves out the energy to get away again afterwards. The binding energy is the free atom's and the empty sheet's, less that of the deepest minimum that counts, which needn't lie on the path. A height is over the sheet's middle plane, as that lies about the atom. The solid metal is hcp Ti.", "empty_sheet": {"cell": "Mo27S53", "unstrained_lattice_constant_A": 3.172, "faces_are_alike": false, "widest_straight_channel_radius_to_the_nuclei_A": 1.86, "cell_moment_muB": {"r²SCAN+rVV10": 0.0, "HSE06+rVV10": 0.0, "rev-vdW-DF2": 0.0, "RPBE": 0.0}, "highest_filled_and_lowest_empty_level_from_the_upper_vacuum_eV": {"r²SCAN+rVV10": [-5.86, -5.12], "HSE06+rVV10": [-6.14, -5.01]}, "about": "This is the lowest form that was found from starts near the plain cut. One whose atoms have hopped to other sites could be lower.", "largest_move_as_the_opening_relaxed_A": 0.09}, "free_atom_moment_muB": {"r²SCAN+rVV10": 4.0, "HSE06+rVV10": 2.0, "rev-vdW-DF2": 3.47, "RPBE": 3.67}, "energies": {"barrier_from_above_eV": {"r²SCAN+rVV10": 2.74, "HSE06+rVV10": 2.47, "rev-vdW-DF2": 2.83, "RPBE": 2.94}, "barrier_from_below_eV": {"r²SCAN+rVV10": 1.36, "HSE06+rVV10": 1.28, "rev-vdW-DF2": 1.04, "RPBE": 1.22}, "binding_energy_eV": {"r²SCAN+rVV10": 5.43, "HSE06+rVV10": 5.43, "rev-vdW-DF2": 5.78, "RPBE": 5.04}, "top_over_the_free_atom_eV": {"r²SCAN+rVV10": -2.68, "HSE06+rVV10": -2.96, "rev-vdW-DF2": -2.95, "RPBE": -2.1}, "deepest_minimum_over_the_solid_metal_eV": {"r²SCAN+rVV10": -0.55}, "top_over_the_solid_metal_eV": {"r²SCAN+rVV10": 2.19}, "deepest_minimum_over_an_adatom_on_the_perfect_sheet_eV": {"r²SCAN+rVV10": -2.48, "HSE06+rVV10": -2.29, "rev-vdW-DF2": -2.87, "RPBE": -2.76}, "top_over_an_adatom_on_the_perfect_sheet_eV": {"r²SCAN+rVV10": 0.26, "HSE06+rVV10": 0.18, "rev-vdW-DF2": -0.04, "RPBE": 0.18}}, "agreement": {"barrier_from_above": "The 4 functionals span 0.47 eV (17% of r²SCAN+rVV10's value), and agree on the sign.", "binding_energy": "The 4 functionals span 0.74 eV (14% of r²SCAN+rVV10's value), and agree on the sign.", "top_over_the_free_atom": "The 4 functionals span 0.86 eV (32% of r²SCAN+rVV10's value), and agree on the sign."}, "rates": {"about": "log₁₀ of the passages a second of an atom at the upper landing, by Arrhenius's law with an assumed, and not calculated, attempt frequency of 10¹³ per second. It leaves out getting away on the far side, and the atom's leaving by easier ways.", "at_100_C": {"r²SCAN+rVV10": -24.0, "HSE06+rVV10": -20.4, "rev-vdW-DF2": -25.2, "RPBE": -26.7, "spread_in_decades": 6.3}, "at_400_C": {"r²SCAN+rVV10": -7.5, "HSE06+rVV10": -5.5, "rev-vdW-DF2": -8.2, "RPBE": -9.0, "spread_in_decades": 3.5}}, "landing_from_above": {"height_A": 1.78, "nearest_neighbours_A": {"Mo": [2.55, 2.55, 2.94], "S": [2.69, 2.69]}, "guest_hirshfeld_moment_muB": 0.0, "guest_bader_charge_e": 1.18, "largest_move_of_a_sheet_atom_A": 0.19, "cell_moment_muB": {"r²SCAN+rVV10": 0.0, "HSE06+rVV10": 0.0, "rev-vdW-DF2": 0.0, "RPBE": 0.0}, "highest_filled_and_lowest_empty_level_from_the_upper_vacuum_eV": {"r²SCAN+rVV10": [-5.6, -4.75], "HSE06+rVV10": [-5.9, -4.66]}}, "landing_from_below": {"height_A": -2.5, "nearest_neighbours_A": {"S": [2.25, 2.28, 2.28], "Mo": [3.12, 3.12, 3.21]}, "guest_hirshfeld_moment_muB": 1.29, "guest_bader_charge_e": 1.41, "largest_move_of_a_sheet_atom_A": 0.17, "cell_moment_muB": {"r²SCAN+rVV10": 4.0, "HSE06+rVV10": 4.0, "rev-vdW-DF2": 4.0, "RPBE": 4.0}, "highest_filled_and_lowest_empty_level_from_the_upper_vacuum_eV": {"r²SCAN+rVV10": [-5.61, -5.0], "HSE06+rVV10": [-5.81, -4.92]}}, "top_of_the_path": {"height_A": 0.75, "nearest_neighbours_A": {"S": [2.4, 2.55, 2.66, 2.67], "Mo": [2.53, 2.65, 2.79]}, "guest_hirshfeld_moment_muB": 0.22, "guest_bader_charge_e": 1.38, "sheet_bonds_opened": ["Mo–S from 2.41 to 4.25 Å", "Mo–S from 2.42 to 3.08 Å"], "sheet_bonds_made": ["Mo–S from 4.05 to 2.78 Å", "Mo–S from 4.09 to 2.55 Å"], "largest_move_of_a_sheet_atom_A": 1.43, "cell_moment_muB": {"r²SCAN+rVV10": 0.0, "HSE06+rVV10": 2.0, "rev-vdW-DF2": 0.0, "RPBE": 2.0}, "highest_filled_and_lowest_empty_level_from_the_upper_vacuum_eV": {"r²SCAN+rVV10": [-5.77, -5.4], "HSE06+rVV10": [-6.12, -5.22]}, "energy_of_bending_the_sheet_alone_eV": 4.8}, "path": {"about": "From above to below, in r²SCAN+rVV10, without the finer mesh. Energies count from the landing from above, and the images' include the smearing's entropy.", "steps": [{"minimum_eV": 0.0, "height_A": 1.78, "nearest_neighbours_A": {"Mo": [2.55, 2.55, 2.94], "S": [2.69, 2.69]}}, {"hop": "climbed", "top_eV": 1.98, "images_height_A": [1.78, 1.83, 1.64, 1.18, 1.1, 0.84], "images_eV": [0.0, 0.58, 1.43, 1.85, 1.98, 1.84], "images_cell_moment_muB": [0.0, 0.0, 0.0, 0.0, 2.0, 0.0]}, {"minimum_eV": 1.84, "height_A": 0.84, "nearest_neighbours_A": {"S": [2.38, 2.54, 2.69, 2.7], "Mo": [2.47, 2.71, 2.9, 3.29]}}, {"hop": "climbed", "top_eV": 2.68, "images_height_A": [0.84, 0.75, 0.58, 0.3, 0.04], "images_eV": [1.84, 2.68, 2.53, 2.25, 2.07], "images_cell_moment_muB": [0.0, 0.0, 0.0, 0.0, 0.0]}, {"minimum_eV": 2.07, "height_A": 0.04, "nearest_neighbours_A": {"S": [2.35, 2.36, 2.55, 2.6, 2.77], "Mo": [2.49, 2.68, 2.7]}}, {"hop": "climbed", "top_eV": 2.33, "images_height_A": [0.04, -0.33, -0.79, -1.07, -1.11], "images_eV": [2.07, 2.33, 2.02, 1.57, 1.45], "images_cell_moment_muB": [0.0, 0.0, 0.0, 0.0, 0.0]}, {"minimum_eV": 1.45, "height_A": -1.11, "nearest_neighbours_A": {"S": [2.25, 2.35, 2.38, 2.38], "Mo": [2.42, 2.97, 3.14]}}, {"hop": "climbed", "top_eV": 2.07, "images_height_A": [-1.11, -1.63, -2.03, -2.03, -2.29, -2.5], "images_eV": [1.45, 1.89, 1.63, 2.07, 1.95, 1.33], "images_cell_moment_muB": [0.0, 0.0, 0.0, 2.0, 2.0, 4.0], "its_dips_relaxed": [{"minimum_eV": 1.26, "height_A": -1.76, "nearest_neighbours_A": {"Mo": [2.28], "S": [2.29, 2.29, 2.37]}}]}, {"minimum_eV": 1.33, "height_A": -2.5, "nearest_neighbours_A": {"S": [2.25, 2.28, 2.28], "Mo": [3.12, 3.12, 3.21]}}], "crosses_this_far_from_the_axis_A": 1.9, "higher_paths_tops_eV": [2.78, 3.1]}, "structures": {"about": "Cartesian positions in Å, from r²SCAN+rVV10, of the guest and of 24 of the sheet's atoms about its way.", "cell": [[14.847, 8.572, 0.0], [-14.847, 8.572, 0.0], [0.0, 0.0, 17.0]], "empty": ["Mo 3.27 -1.89 -0.02", "Mo 1.63 0.94 -0.04", "S 3.23 0.00 1.50", "S 3.29 0.02 -1.54", "Mo -1.63 0.94 -0.04", "S 0.00 0.00 -1.51", "S -1.61 2.80 1.50", "S -1.66 2.84 -1.54", "Mo 0.00 3.77 -0.02", "S 1.61 2.80 1.50", "S 1.66 2.84 -1.54", "Mo -1.64 -4.75 0.00", "Mo -3.27 -1.89 -0.02", "S -1.62 -2.80 1.50", "S -1.62 -2.86 -1.54", "Mo 1.64 -4.75 0.00", "Mo 0.00 -1.89 -0.04", "S 1.62 -2.80 1.50", "S 1.62 -2.86 -1.54", "S -4.92 -2.84 1.51", "S -4.94 -2.85 -1.52", "Mo -4.94 0.95 0.00", "S -3.23 0.00 1.50", "S -3.29 0.02 -1.54"], "landing_from_above": ["Ti -0.49 -0.28 1.65", "Mo 3.32 -1.90 -0.03", "Mo 1.59 0.92 -0.05", "S 3.21 -0.02 1.51", "S 3.30 0.00 -1.53", "Mo -1.70 0.96 -0.22", "S 0.00 0.00 -1.65", "S -1.60 2.77 1.43", "S -1.63 2.96 -1.61", "Mo 0.01 3.82 -0.03", "S 1.59 2.79 1.51", "S 1.65 2.86 -1.53", "Mo -1.65 -4.74 0.00", "Mo -3.30 -1.91 -0.05", "S -1.59 -2.73 1.48", "S -1.73 -2.91 -1.61", "Mo 1.65 -4.75 -0.02", "Mo -0.02 -1.95 -0.22", "S 1.60 -2.77 1.43", "S 1.75 -2.89 -1.61", "S -4.93 -2.85 1.52", "S -4.99 -2.88 -1.51", "Mo -4.93 0.95 0.00", "S -3.16 -0.01 1.49", "S -3.39 -0.05 -1.61"], "landing_from_below": ["Ti -1.59 -0.92 -2.56", "Mo 3.32 -1.91 -0.01", "Mo 1.77 1.02 -0.11", "S 3.27 0.00 1.49", "S 3.39 -0.01 -1.56", "Mo -1.74 1.03 -0.13", "S 0.08 0.05 -1.40", "S -1.62 2.82 1.48", "S -1.66 2.95 -1.57", "Mo 0.00 3.83 -0.01", "S 1.64 2.83 1.49", "S 1.68 2.94 -1.56", "Mo -1.66 -4.82 -0.02", "Mo -3.33 -1.92 -0.07", "S -1.64 -2.83 1.42", "S -1.68 -3.00 -1.63", "Mo 1.67 -4.77 0.00", "Mo 0.02 -2.02 -0.13", "S 1.64 -2.81 1.48", "S 1.72 -2.91 -1.57", "S -4.94 -2.85 1.49", "S -5.00 -2.89 -1.53", "Mo -5.00 0.97 -0.02", "S -3.27 0.00 1.42", "S -3.44 0.05 -1.63"], "top_of_the_path": ["Ti -0.90 -1.06 0.78", "Mo 3.65 -2.18 -0.13", "Mo 1.52 1.21 -0.13", "S 3.02 -0.16 1.27", "S 3.16 -0.12 -1.64", "Mo -1.91 1.22 -0.12", "S -0.24 0.23 -1.44", "S -1.70 2.97 1.49", "S -1.74 3.09 -1.62", "Mo -0.06 3.90 -0.05", "S 1.54 2.90 1.51", "S 1.59 3.02 -1.64", "Mo -1.69 -4.76 0.13", "Mo -3.46 -1.94 0.11", "S -1.93 -2.96 1.82", "S -1.47 -2.66 -1.12", "Mo 1.78 -4.90 -0.09", "Mo 1.26 -1.38 -0.50", "S 1.77 -2.90 1.29", "S 2.09 -3.18 -1.81", "S -5.08 -2.90 1.60", "S -5.01 -2.89 -1.48", "Mo -4.99 0.93 0.06", "S -3.22 0.01 1.57", "S -3.46 -0.02 -1.51"]}, "run_times": ["relaxation with r²SCAN+rVV10 in our DFT code (3 atoms): 6 s on 8 vCPUs (AMD EPYC).", "starting structures, relaxed by the learned potential PET-MAD-S 1.6 (80 atoms): 50 s on 4 vCPUs (AMD EPYC).", "r²SCAN+rVV10 relaxations in our DFT code, with searches for lower electronic states, 29 runs (80 to 81 atoms): 116 to 1,564 s each on 16 vCPUs (AMD EPYC, Intel Xeon).", "a search for resting places and paths, by the learned potential PET-MAD-S 1.6 (81 atoms): 1,112 s on 8 vCPUs (AMD EPYC).", "r²SCAN+rVV10 climbing elastic band in our DFT code, with a search for lower electronic states at its top, 7 runs (81 atoms): 865 to 6,785 s each on 16 vCPUs (AMD EPYC, Intel Xeon).", "single points in our DFT code, with searches for lower electronic states, by r²SCAN+rVV10, rev-vdW-DF2, RPBE, 6 runs (1 to 81 atoms): 459 to 1,761 s each on 16 vCPUs (AMD EPYC, AMD EPYC 9755, Intel Xeon).", "HSE06+rVV10 single point in our DFT code, started from r²SCAN+rVV10's, with searches for lower electronic states, 4 runs (1 to 81 atoms): 15 to 79 s each on one H100.", "single points in our DFT code, with searches for lower electronic states, by r²SCAN+rVV10 (80 atoms): 500 s on 16 vCPUs (AMD EPYC).", "r²SCAN+rVV10 single points of the free atom in our DFT code, from 2 starts of its spin, with searches for lower electronic states (1 atoms): 104 s on 8 vCPUs (AMD EPYC).", "rev-vdW-DF2 single points of the free atom in our DFT code, from 2 starts of its spin, with searches for lower electronic states (1 atoms): 72 s on 8 vCPUs (AMD EPYC).", "RPBE single points of the free atom in our DFT code, from 2 starts of its spin, with searches for lower electronic states (1 atoms): 42 s on 8 vCPUs (AMD EPYC).", "HSE06+rVV10 single points of the free atom in our DFT code, from 2 starts of its spin, with searches for lower electronic states (1 atoms): 213 s on 8 vCPUs (AMD EPYC).", "HSE06+rVV10 single point in our DFT code, started from r²SCAN+rVV10's, with searches for lower electronic states (80 atoms): 89 s on one H200.", "r²SCAN+rVV10 relaxation of the solid metal in our DFT code (2 atoms): 10 s on 8 vCPUs (AMD EPYC)."]}